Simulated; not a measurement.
{"formula": "Ta5Si3", "space_group": "I4/mcm", "property": "vacancy", "of": {"defect": "Ta vacancy", "site": ["Ta", "4c", 0, 0, 0], "charge": 0}, "method": {"name": "r²SCAN supercell, relaxed in a fixed cell", "program": "dft", "known_error": "In 25 pure metals the vacancy's energy was 0.3 eV from the measured one on average and up to 1.1 eV off; no alloy or metallic compound was checked, and of magnetic compounds only two oxides, whose O vacancies were 0.3 and 0.9 eV too high."}, "notes": ["It is in a supercell of 80 atoms that repeats every 11.9 Å.", "In the compound the chemical potential of Ta is at most its element's, and wherever it is lower, the vacancy costs less by as much.", "An element's sites are numbered in the order in which the structure lists them.", "The values leave out spin–orbit coupling."], "caution": "The crystal's structure or ground state is in some doubt; see the notes after the results.", "values": {"formation_energy_with_its_atom_put_in_its_element_eV": 2.5, "the_same_with_no_atom_moved_eV": 3.23, "element_as": "bcc Ta (space group Im-3m)", "change_of_net_moment_muB": 0.0}, "structure": {"cell": {"a": 6.526, "c": 11.865}, "sites": [["Ta", "4c", 0, 0, 0], ["Ta", "16l", 0.1651, 0.6651, 0.1499], ["Si", "4a", 0, 0, 0.25], ["Si", "8h", 0.3703, 0.8703, 0]], "relaxed_in": "r²SCAN", "starting_structure": "a measured one from the Crystallography Open Database"}, "ground_state": {"method": "r²SCAN", "program": "dft", "energy_above_hull_meV_per_atom": 0, "magnetic_order": "none"}, "notes_on_the_results": {"notes": ["Of the sites that DFT relaxed, the cheapest is Ta1.", "Relaxing moves the nearest atoms: 6 Si by between 0.23 Å inwards and 0.03 Å outwards; 8 Ta by 0.04 Å outwards on average.", "A learned potential (PET-OMat) gave DFT its first guesses, and found no other low minimum by pushing the atoms around this vacancy. Also relaxed: Ta2, 0.54 eV higher (its largest move is Si's 0.22 Å).", "The remaining notes are on the crystal's structure and ground state.", "Learned potentials relaxed some other structures of this formula and put them higher, and DFT didn't calculate them, so one may still be lower."]}, "run_times": {"this_property": ["The learned potential PET-OMat, relaxations of a supercell with a vacancy (79 atoms, 2 defect positions): 41 s on 16 vCPUs (AMD EPYC).", "r²SCAN relaxation in a fixed cell, 3 runs (3×3×3 k-mesh): from 3.1 min (80 atoms, 4 steps) to 7.7 min (79 atoms, 5 steps) on 16 vCPUs, summing to 14 min.", "r²SCAN single point, 8 runs: from 6 s (16 atoms, 540 k-points) to 7.7 min (79 atoms, 3×3×3 k-mesh, spin-polarised) on 16 vCPUs, summing to 22 min.", "r²SCAN single point (16 atoms, 135 k-points): 5 s on 4 vCPUs (AMD EPYC).", "Together these used 9.8 vCPU-hours.", "Its runs, timed or not, include those on the perfect crystal, but not any shared ones behind its element's energy."]}}